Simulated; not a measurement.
{"formula": "Ba4Ta2O9", "space_group": "P6_3/m", "property": "Seebeck coefficient against doping and temperature", "of": {"carriers": "electrons"}, "method": {"name": "Boltzmann equation at a constant relaxation time, on HSE06's bands with spin–orbit coupling, as our own script fitted them to its levels and r²SCAN's", "program": "The DFT code and BoltzTraP2 26.3.1", "known_error": "In our only tests with gaps over 1 eV in r²SCAN, on three oxides and TiCoSb, whose gaps reach 2.2 eV, it fell short of all 14 measured coefficients, typically by a third. Our checks add no k-points between the lines that a note describes, so a value can occasionally be off by several times what they show, above all where many bands cross near an edge, as in a supercell."}, "notes": ["Each mass is that of one parabolic band with as many electrons and the same conductivity or Seebeck coefficient.", "The values without an axis are for grains of all orientations side by side.", "While one sign of carrier conducts, the coefficient depends on how the relaxation time changes with energy, and not on its length. The second set of values has scattering in proportion to the density of states, which in doped crystals missed measurements by more, nearly always falling short, and sometimes had the wrong sign.", "The highest power factor is sought among the dopings of 10¹⁷ to 10²¹ per cm³ that give the coefficient the carriers' own sign, and leave the Fermi level within 0.5 eV of the gap.", "Doping only moves the Fermi level in the static crystal's bands, which is crude at 10²¹ per cm³. Phonon drag and polarons are left out, and whether the crystal can be so doped or so heated isn't calculated.", "The remaining notes are on the crystal's structure and ground state.", "In a wide-gap oxide of Ti, V, Nb, Ta, Mo or W, the gap in r²SCAN is typically 0 to 15% below the measured edge of absorption, by our tests."], "structure": {"cell": {"a": 6.095, "c": 16.528}, "sites": [["Ba", "2a", 0, 0, 0.25], ["Ba", "2b", 0, 0, 0], ["Ba", "4f", "1/3", "2/3", 0.1336], ["Ta", "4f", "1/3", "2/3", 0.6596], ["O", "6h", 0.4738, 0.046, 0.25], ["O", "12i", 0.1089, 0.3562, 0.6084]], "relaxed_in": "r²SCAN", "starting_structure": "a calculated one from the Materials Project"}, "values": {"net_doping_per_cm3": [1e+18, 1e+19, 1e+20, 1e+21], "seebeck_coefficient_microvolt_per_K": {"300 K": [-591, -395, -210, -57], "600 K": [-682, -484, -288, -108], "900 K": [-730, -532, -334, -146]}, "seebeck_coefficient_with_scattering_by_density_of_states_microvolt_per_K": {"300 K": [-481, -288, -133, -10], "600 K": [-605, -408, -218, -50], "900 K": [-665, -467, -271, -90]}, "seebeck_coefficient_by_axis_microvolt_per_K": {"a": {"300 K": [-593, -397, -211, -54], "600 K": [-679, -481, -285, -103], "900 K": [-727, -529, -332, -144]}, "c": {"300 K": [-587, -391, -208, null], "600 K": [-686, -488, -293, null], "900 K": [null, null, null, null]}}, "conductivity_over_relaxation_time_1e18_per_ohm_m_s": {"300 K": [0.032, 0.32, 3.1, 24], "600 K": [0.025, 0.25, 2.4, 19], "900 K": [0.019, 0.19, 1.9, 15]}, "conductivity_over_relaxation_time_by_axis_1e18_per_ohm_m_s": {"a": {"300 K": [0.032, 0.31, 3.1, 24], "600 K": [0.025, 0.25, 2.4, 18], "900 K": [0.018, 0.18, 1.8, 14]}, "c": {"300 K": [0.033, 0.33, 3.2, null], "600 K": [0.026, 0.26, 2.5, null], "900 K": [null, null, null, null]}}, "fermi_level_above_the_conduction_band_bottom_eV": {"300 K": [-0.1, -0.04, 0.03, 0.15], "600 K": [-0.28, -0.16, -0.03, 0.13], "900 K": [-0.48, -0.3, -0.12, 0.09]}, "conductivity_mass_in_electron_masses": {"300 K": [0.88, 0.88, 0.91, 1.2], "600 K": [1.1, 1.1, 1.2, 1.5], "900 K": [1.5, 1.5, 1.5, 1.9]}, "seebeck_mass_in_electron_masses": {"300 K": [2.1, 2.2, 2.3, 1.9], "600 K": [2.1, 2.1, 2.1, 2.0], "900 K": [2.1, 2.1, 2.1, 2.0]}, "highest_power_factor_over_relaxation_time_1e10_W_per_m_K2_s": {"300 K": 15, "600 K": 28, "900 K": 34}, "doping_at_that_power_factor_per_cm3": {"300 K": 2e+20, "600 K": 4e+20, "900 K": 6e+20}, "seebeck_coefficient_at_that_power_factor_microvolt_per_K": {"300 K": -149, "600 K": -176, "900 K": -185}, "gap_of_these_bands_eV": 5.58}, "ground_state": {"method": "r²SCAN", "program": "dft", "energy_above_hull_meV_per_atom": 0, "magnetic_order": "none"}, "notes_on_the_results": {"notes": ["The bands are r²SCAN's, corrected by a fit to HSE06's own levels at 33 k-points. Near the edges the fit misses a point that is left out of it by about 5 meV, on average.", "The bands have a gap of 5.58 eV, against a gap of 4.58 eV in r²SCAN with spin–orbit coupling.", "The sums count the calculated bands' states within 1.2 eV of the band edges, with BoltzTraP2's limit on the Fermi function's argument (fd._FD_XMAX) set to 60. For the second set, our script finds the mean squared velocity at each energy in bins of 0.005 meV, on up to eight randomly shifted k-meshes.", "BoltzTraP2 interpolated the bands from 105 k-points that symmetry leaves distinct, and misses further points near the edges by about 3 meV. The crystal's lattice planes lie up to 16.5 Å apart, so each k-point near a band edge was put on a line of 12 across the zone, at right angles to those planes. As a check, the sums were repeated with lines of half as many, and with a Fourier series that is smoother from one line to the next, each time with other random shifts. That changes the given tables of Seebeck coefficients and conductivities by 5% or less, with a coefficient's size taken as at least 86 μV/K and at most 500. Any that it changes by over 5%, or doesn't give, is null, as is an axis's coefficient wherever its conductivity is. So is any mass or power factor that rests on one, or itself changes by over 10%, or whose best doping isn't settled.", "The remaining notes are on the crystal's structure and ground state.", "The crystal's relaxation began in space group P2_1/c with 60 atoms in the primitive cell, and ended within 0.03 Å of the higher symmetry of space group P6_3/m."]}, "run_times": {"this_property": ["r²SCAN+SOC single point with band energies, 5 runs (30 atoms, 32 k-points): from 16 s (bands at 3 k-points) to 66 s (bands at 41 k-points) on 16 vCPUs (AMD EPYC), summing to 2.9 min.", "Gaussian-process model of a hybrid's correction to the bands, 3 runs: 1 to 2 s each on 4 vCPUs (Intel Xeon), summing to 4 s.", "HSE06+SOC single point with band energies, 5 runs (30 atoms, 9 k-points, bands at 6 k-points, light settings): 2.3 to 2.4 min each on 32 vCPUs (AMD EPYC), summing to 12 min.", "r²SCAN+SOC single point with band energies, 2 runs (30 atoms, 32 k-points): 1.8 min (bands at 35 k-points) and 2.1 min (bands at 36 k-points) on 16 vCPUs (Intel Xeon).", "BoltzTraP2, band interpolation and Boltzmann transport, 3 runs (30 atoms, 34 bands): from 26 s to 36 s (both of those: 105 irreducible k-points) on 4 vCPUs (AMD EPYC), summing to 90 s.", "Together these used 8.2 vCPU-hours."]}}